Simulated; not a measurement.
{"formula": "TaRuZn", "space_group": "Cmcm", "property": "plasma frequency and Fermi velocity", "method": {"name": "r²SCAN", "program": "The DFT code and BoltzTraP2 26.3.1", "known_error": "In our tests on 28 metals, its plasma frequencies missed the measured ones by 13% in the median and were mostly too high, most of all in the magnets Fe and FeSn, at 1.7 and 2.6 times the measured."}, "notes": ["BoltzTraP2 interpolated the bands from 372 irreducible k-points. The sums over the Fermi surface are at 300 K, without spin–orbit coupling. The plasma frequency is Drude's, unscreened. All electrons are taken to have one mean free path λ, which isn't calculated. Correlations that make electrons heavier are left out."], "values": {"plasma_frequency_eV": 5.0, "rms_fermi_velocity_1e5_m_per_s": 6.48, "resistivity_times_mean_free_path_1e-16_ohm_m2": 13.7, "lowest_plasma_frequency_eV": 3.2, "highest_plasma_frequency_eV": 6.29, "resistivity_times_mean_free_path_along_best_axis_1e-16_ohm_m2": 9.51, "resistivity_times_mean_free_path_along_worst_axis_1e-16_ohm_m2": 30.1}, "structure": {"cell": {"a": 4.186, "b": 8.831, "c": 5.016}, "sites": [["Ta", "4c", 0, 0.2821, 0.25], ["Ru", "4c", 0, 0.6045, 0.25], ["Zn", "4a", 0, 0, 0]], "relaxed_in": "r²SCAN", "starting_structure": "a calculated one from the Alexandria database"}, "ground_state": {"method": "r²SCAN", "program": "dft", "energy_above_hull_meV_per_atom": 78, "magnetic_order": "none"}, "notes_on_the_results": {"notes": ["The plasma frequency is 6.29 eV along a, 5.02 along c and 3.20 along b, with a root mean square of 5.00. On their own k-mesh, these sums have 0.35 states per eV and atom at the Fermi level.", "The resistivity times λ is 9.51 × 10⁻¹⁶ Ω m² along a, 12.4 along c and 30.1 along b, with a harmonic mean of 13.7."]}, "run_times": {"this_property": ["r²SCAN single point with band energies, 2 runs (6 atoms, 480 k-points): 17 s (bands at 156 k-points) and 21 s (bands at 320 k-points) on 4 vCPUs.", "r²SCAN single point with band energies (6 atoms, 480 k-points, bands at 372 k-points): 8 s on 16 vCPUs (AMD EPYC).", "BoltzTraP2, band interpolation and Boltzmann transport, 2 runs (6 atoms, 5 bands): 9 s (372 irreducible k-points) and 11 s (156 irreducible k-points) on 4 vCPUs (AMD EPYC).", "Together these used 6.0 vCPU-minutes."]}}